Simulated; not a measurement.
{"formula": "Mg5GaSn", "space_group": "P4/mmm", "property": "Bader charges", "method": {"name": "r²SCAN, with Bader's analysis of the density", "program": "our DFT code", "known_error": "In our tests on over 100 crystals, our DFT code's and VASP's mean charges of an element differed by 0.01 e in the median, and by about 0.3 e at most, in perchlorates, where our DFT code's match a calculation with all the electrons."}, "notes": ["Sites are numbered by element in the order of the structure's list, and are given only where an element's atoms differ by 0.05 e or more.", "A Bader charge is not an oxidation state: in a salt it's usually smaller, and in an alloy it also counts how the atoms share the space.", "Our own script averages the atoms' charges, and gives any maximum of the density on a bond between two like atoms of a non-metal or metalloid to those atoms.", "Electrons between the atoms, as in an electride, count as an atom's unless the density has a maximum there.", "The values leave out spin–orbit coupling."], "structure": {"cell": {"a": 4.644, "c": 7.151}, "sites": [["Mg", "1a", 0, 0, 0], ["Mg", "4i", 0, 0.5, 0.2882], ["Ga", "1b", 0, 0, 0.5], ["Sn", "1c", 0.5, 0.5, 0]], "relaxed_in": "r²SCAN", "starting_structure": "a calculated one from the Alexandria database"}, "values": {"mean_charges_e": {"Mg": 1.39, "Ga": -3.66, "Sn": -3.26}, "charges_of_unlike_sites_e": {"Mg1": 1.13, "Mg2": 1.45}, "mean_basin_volumes_Å3": {"Mg": 8.7, "Ga": 53.7, "Sn": 56.8}}, "ground_state": {"method": "r²SCAN", "program": "our DFT code", "energy_above_hull_meV_per_atom": 47, "magnetic_order": "none"}, "run_times": {"this_property": ["Our DFT code, r²SCAN single point with Bader charges (7 atoms, 576 k-points): 14 s on 4 vCPUs (AMD EPYC)."]}}